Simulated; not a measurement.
{"formula": "ZrSe2S", "space_group": "P2_1/m", "property": "refractive index and optical absorption", "method": {"name": "r²SCAN+rVV10 by independent particles, moved to HSE06's gap, without excitons, local fields, phonons or spin–orbit coupling", "program": "dft", "known_error": "In our tests on 54 crystals with direct gaps over 1.2 eV, it missed the refractive index measured below the gap by 3% on average, while Abbe numbers were about a quarter too high, and absorption near the edge was often only half the measured."}, "notes": ["Local fields would lower the index and the absorption most for light polarised perpendicular to its layers. In our tests on four layered semiconductors, that index less the one within the layers was 0.2 to 0.6 too high, so a large birefringence may be half the real one, and a small one many times too small or of the wrong sign.", "The onsets share the error of HSE06's gap. In our tests on 150 semiconductors to which it gave 1 to 4 eV, HSE06 missed the measured gap by 0.3 eV on average, and was up to about 1 eV too narrow in ionic ones.", "Coordinates of k are in the reciprocal axes of the conventional cell."], "caution": "Some of these results are doubtful; see the notes after them.", "values": {"refractive_index_at_long_wavelengths": 3.06, "electronic_permittivity": 9.36, "refractive_index_at_589_nm": 3.52, "refractive_index_at_589_nm_by_polarisation": {"perpendicular to the ab plane": 3.09, "along b": 3.28, "along a": 4.1}, "birefringence_at_long_wavelengths": 0.707, "birefringence_at_589_nm": 1.015, "abbe_number": null, "onset_of_direct_absorption_at_1_per_μm_eV": 1.66, "onset_above_band_gap_eV": 0.38, "onset_of_direct_absorption_at_10_per_μm_eV": 2.52, "direct_absorption_at_589_nm_per_μm": 5.0, "efficiency_of_an_ideal_solar_cell_0.5_μm_thick_by_direct_absorption_percent": 21.2}, "structure": {"cell": {"a": 5.288, "b": 3.709, "c": 9.36, "beta": 97.61}, "sites": [["Zr", "2e", 0.2167, 0.25, 0.3536], ["Se", "2e", 0.0512, 0.25, 0.8226], ["Se", "2e", 0.6108, 0.25, 0.8305], ["S", "2e", 0.7375, 0.25, 0.4497]], "relaxed_in": "r²SCAN+rVV10", "starting_structure": "a calculated one from the Open Quantum Materials Database"}, "ground_state": {"method": "r²SCAN+rVV10", "program": "dft", "energy_above_hull_meV_per_atom": 0, "magnetic_order": "none"}, "notes_on_the_results": {"notes": ["Every transition is moved up by 0.50 eV, which makes the least direct gap 1.39 eV, as in HSE06. The band gap in HSE06 is 1.28 eV, and without phonons nothing is absorbed between the two.", "The transition across r²SCAN+rVV10's least direct gap, at the zone-boundary point k = (0.5, 0, 0), is forbidden or nearly so: its Kane energy 2|p|²/m is under 0.01 eV. The first transition at that point whose mean Kane energy is 1 eV or more lies 1.95 eV higher.", "Some polarisation reaches 1 per μm at 1.64 eV, and at 2.02 eV all of them do, a spread of 0.39 eV. The first polarisation lies at 3° from a and the last along c, 87° apart.", "Up to 8 eV, the mean ε₂, smoothed, has peaks of 14 at 4.4 eV and 8.9 at 7.0 eV.", "Light of 589 nm lies above the direct gap, so the index there is the real part of a complex one, which we haven't tested and which can change fast with the wavelength. The mean index rises by 0.2343 from 656 to 486 nm, for an Abbe number of 10.7, which doesn't count, since the crystal absorbs at or near those wavelengths.", "Sunlight (AM1.5G) offers 36.3 mA/cm² above the band gap of 1.28 eV, of which a film 500 nm thick on a mirror, with no reflection at its front, absorbs 23.7 by direct transitions. With only the radiative loss of a perfect absorber with that gap, a film's efficiency would be 21.2%.", "The remaining notes are on the crystal's structure and ground state.", "At its size, the gap in r²SCAN+rVV10 is typically 20 to 40% too narrow, by our tests, and can be under half the real one."]}, "run_times": {"this_property": ["HSE06 single point with band energies (8 atoms, 80 k-points, bands at 5 k-points): 21 s on 16 vCPUs (AMD EPYC).", "r²SCAN+rVV10 single point with independent-particle optics, 2 runs (8 atoms, 96 k-points): 25 s (1 k-point for the optics, 23 empty bands) and 5.2 min (45 empty bands) on 4 vCPUs (AMD EPYC).", "Together these used 28 vCPU-minutes."]}}